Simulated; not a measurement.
{"formula": "PtSn2", "space_group": "Fm-3m", "property": "dilute substitutional solute", "of": {"solute": "Al"}, "method": {"name": "r²SCAN supercell, relaxed in a fixed cell and corrected for its strain", "program": "dft", "known_error": "In pure non-magnetic metals, plain r²SCAN missed 22 measured heats of solution by 0.13 eV on average and up to 0.5, 32 changes of volume by 0.6 Å³ and up to 3.8, with transition metals' the worst, and 18 bindings with a vacancy by 0.07 eV and up to 0.2, and all three heats at saturation were 0.3 to 0.7 eV too high; no compound was checked."}, "notes": ["One atom of Al took the place of one of Sn or Pt in a supercell of 48 atoms that repeats every 11.2 Å, and the atoms were relaxed in the fixed cell. Each of two unlike sites was calculated.", "The values leave out spin–orbit coupling."], "structure": {"cell": {"a": 6.48}, "sites": [["Pt", "4a", 0, 0, 0], ["Sn", "8c", 0.25, 0.25, 0.25]], "relaxed_in": "r²SCAN", "starting_structure": "a measured one from the Crystallography Open Database"}, "values": {"replaces": "Sn", "heat_of_solution_from_its_element_eV": -0.85, "chemical_potential_of_the_replaced_atom_for_that_heat_from_its_element_eV": -0.07, "heat_of_solution_at_saturation_eV": 0.15, "change_of_volume_Å3_per_solute_atom": -10.4, "strongest_binding_with_a_neighbouring_vacancy_that_is_not_rare_at_that_chemical_potential_eV": -0.5, "that_vacancy_is_of": "Sn"}, "ground_state": {"method": "r²SCAN", "program": "dft", "energy_above_hull_meV_per_atom": 0, "magnetic_order": "none"}, "notes_on_the_results": {"notes": ["Its heat of solution on Sn is −0.85 eV, counted from fcc Al (space group Fm-3m), so dissolving it gives off heat. That is for the growth of the host that favours the solute most, with a chemical potential, counted from the element at 0 K, of −0.07 eV for Sn, in equilibrium with solid Pt₂Sn₃ from the Materials Project. The heat would be 0.60 eV on Pt, in the growth that favours each. So those differences needn't be site preferences. The Al prefers the site of Sn to that of Pt by 1.59 eV where the host is grown poorest in Sn, and the site of Sn to that of Pt by 1.37 eV where it is poorest in Pt. At saturation the heat on Sn is 0.15 eV, with chemical potentials, counted from the elements at 0 K, of −0.93 eV for Al and 0.00 eV for Sn, in equilibrium with elemental Sn and solid Pt₂Al₃ from the Materials Project. The higher the heat at saturation, the less dissolves.", "With the Al on Sn, relaxing moves the nearest atoms: 4 Pt by 0.11 Å inwards; 6 Sn by 0.06 Å inwards. The Al stays on the site, and as nearest neighbours has 4 Pt at 2.70 Å and 6 Sn at 3.18 Å. By the cell's stress and the host's bulk modulus, each atom of Al would shrink the crystal by 10.4 Å³, or 46% of a mean atom's volume. For the fixed cell's strain, 0.02 eV has been taken off its energy there. This state has no moments, and no run started with one on the solute.", "On Pt the Al would change the volume by +6.1 Å³, and has 8 Sn at 2.87 Å.", "Its binding energy with a vacancy of Sn at 3.24 Å is −0.50 eV, so they repel. There the Al, which is on Sn, moves 0.13 Å towards the empty site. With other neighbours it is −0.32 eV for Pt at 2.81 Å. Each is counted from the solute and the vacancy in cells of their own, with every cell corrected for its strain. A lone vacancy takes 0.22 eV on Sn and 0.80 eV on Pt, in the growth for which the heat of solution is given. A kind that takes over 0.3 eV more than the cheapest is rare, and its binding doesn't count.", "No site between the atoms was calculated. Each cell was relaxed again after the Al, or a lone vacancy's neighbour, had been pushed 0.3 Å off its place, so that no symmetry could hold it. That gained no more than 0.02 eV. A lower form may still have been missed. Zero-point motion and the entropy of vibrations are left out."]}, "run_times": {"this_property": ["Choice of a supercell: 2 s on 16 vCPUs (Intel Xeon).", "r²SCAN single point, 3 runs (3 atoms, 2,000 k-points): 8 to 9 s each on 4 vCPUs (Intel Xeon), summing to 25 s.", "r²SCAN single point, 12 runs: from 17 s (48 atoms, 5×5×5 k-mesh) to 2.9 min (47 atoms, 5×5×5 k-mesh) on 16 vCPUs, summing to 7.7 min.", "r²SCAN relaxation in a fixed cell, 18 runs (3×3×3 k-mesh): from 9 s (48 atoms, 4 steps) to 1.7 min (47 atoms, 5 steps) on 16 vCPUs, summing to 12 min.", "Together these used 5.2 vCPU-hours.", "Its runs, timed or not, include those on the perfect crystal, but not any shared ones behind its elements' energies and its competing phases."]}}